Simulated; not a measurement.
{"stack": "HfO₂ on GaAs(110)", "model": "The clean cell has 217 atoms and is 11.3 × 12.0 Å in the plane. It repeats 16 Å of GaAs and 11 Å of amorphous HfO₂, with no vacuum. The cell is a periodic stack of 16 Å of GaAs(110), at its own r²SCAN lattice in the plane, and 11 Å of amorphous HfO₂, of about 9.7 g/cm³. The channel's two faces have 10 As–Hf, 10 Ga–O, 2 Ga–H and 2 As–H bonds. The film has just enough oxygen to close every shell. The learned potentials NEP89 and PET-MAD melted the film and cooled it over about 160 ps, with restraints that kept the faces' chosen bonds, the layers and a small dipole, and kept it from crystallising. It was chosen from several such quenches for a clean gap and a weak field in the channel, in r²SCAN. r²SCAN made and undid 12 defects in it, to let it settle, and relaxed its atoms and its period. A real interface has many local structures, and this is only one model. Its faces' As was allowed to bond to the film's metal but not to O, which sets a large dipole. One As atom there is threefold. In HSE06 the film's bands, and probably its defects' levels with them, lie 1.1 eV lower against the channel than on a cation-terminated (001) face, and the barrier for electrons is 1.0 eV in place of 2.1.", "method": "Plane-wave PAW DFT, with waves that fade out about a cutoff of 510 eV and end at 561, the one k-point (¼, ¼, ¼) and 0.01 eV of Gaussian smearing. The meta-GGA r²SCAN and the screened hybrid HSE06 each relaxed all the atoms, at a fixed lattice. A layer's band edges are calculated apart, in the same functional on a k-mesh, and lined up by the potential at its inner atoms. They are the bulk material's, and lack a thin layer's confinement, though a monolayer's are those of the lone sheet. A crystal's have r²SCAN's shift from spin–orbit coupling, which nothing else has, and a glass's lie in the tails of its bands. The edges of GaAs are its own crystal's, unstrained, over the whole zone and with r²SCAN's shift from spin–orbit coupling. The edges of amorphous HfO₂ are the mean highest filled and lowest empty levels of 6 bulk cells of about 110 atoms. They lie in its bands' tails, lack spin–orbit coupling, and in HSE06 scatter by 0.10 and 0.05 eV. Learned potentials quenched those cells, which were picked from more for a low energy and a wide gap, and DFT relaxed them.", "known_errors": "Against 36 measured valence offsets at insulators, HSE06 was 0.73 eV off on average (36% of their size), mostly too low. That missed our marks, but beat predicting no change between like cases. Against 21 measured barriers for electrons, counted from either edge of the channel, HSE06 was 0.62 eV off on average (19% of their size). That missed our marks, but beat predicting no change between like cases. Laboratories differ by over 1 eV on several of these pairs, and many samples have an interlayer that these stacks lack. This stack's HSE06 barrier for holes from GaAs into amorphous HfO₂, as a mean over its interfaces, is 0.92 eV (38%) over the median of 3 laboratories' measurements, which span 0.8 eV. This stack's HSE06 barrier for electrons from the valence edge of GaAs into amorphous HfO₂, as a mean over its interfaces, is 1.04 eV (32%) under one laboratory's measurement. So small an interface with a glass has a dipole of its own: over the unstrained models of SiO₂ on Si(001), HSE06's barrier for holes runs from 3.4 to 4.1 eV, a range of 18%. G₀W₀'s edges aren't shown to be better than the hybrids'. It has no vertex terms or vibrations, its gap of Si is 1.41 eV, or 26% over the 1.12 measured at room temperature, and a start from r²SCAN made seven crystals' gaps 6 to 15% narrower.", "band_offsets": [{"at": "interface 1, the upper (110) face of GaAs under HfO₂", "from": "GaAs", "into": "amorphous HfO₂", "barrier for holes, eV": {"HSE06": 3.49, "HISS": 3.95, "TASK": 3.14, "r²SCAN": 2.95}, "barrier for electrons, eV": {"HSE06": 0.81, "HISS": 0.78, "TASK": 0.61, "r²SCAN": 0.64}}, {"at": "interface 2, the lower (110) face of GaAs under HfO₂", "from": "GaAs", "into": "amorphous HfO₂", "barrier for holes, eV": {"HSE06": 3.1, "HISS": 3.52, "TASK": 2.73, "r²SCAN": 2.56}, "barrier for electrons, eV": {"HSE06": 1.21, "HISS": 1.22, "TASK": 1.02, "r²SCAN": 1.03}}], "layers": [{"material": "GaAs", "heights_angstrom": [-0.6, 15.5], "bulk_gap_eV": {"HSE06": 1.25, "HISS": 1.62, "TASK": 1.56, "r²SCAN": 0.85}, "the edges' shifts by G₀W₀ from HSE06, in the bulk crystal, eV": {"valence": -0.58, "conduction": -0.34}, "HSE06's slope of an electron's energy along z, eV/nm, by a fit that is drawn towards zero where the sites scatter": 0.13}, {"material": "amorphous HfO₂", "heights_angstrom": [15.5, 26.9], "bulk_gap_eV": {"HSE06": 5.55, "HISS": 6.36, "TASK": 5.32, "r²SCAN": 4.44}, "HSE06's slope of an electron's energy along z, eV/nm, by a fit that is drawn towards zero where the sites scatter": 0.16}], "this_cell's_own_gap_at_its_k_point_eV": {"HSE06": 2.34, "HISS": 2.62, "TASK": 2.51, "r²SCAN": 1.91}, "structure_in_HSE06": {"lattice_angstrom": [[11.336, 0.0, 0.0], [0.0, 12.023, 0.0], [-0.014, 0.592, 27.504]], "symbols": ["As", "Ga", "As", "Ga", "Ga", "As", "As", "Ga", "As", "Ga", "Ga", "As", "Ga", "As", "Ga", "As", "As", "Ga", "Ga", "As", "Ga", "As", "As", "Ga", "As", "As", "Ga", "Ga", "As", "Ga", "As", "As", "Ga", "Ga", "As", "Ga", "Ga", "As", "As", "Ga", "As", "Ga", "Ga", "As", "As", "Ga", "As", "Ga", "As", "Ga", "As", "Ga", "Ga", "As", "As", "Ga", "As", "Ga", "Ga", "As", "Ga", "As", "Ga", "As", "As", "Ga", "Ga", "As", "Ga", "As", "As", "Ga", "As", "As", "Ga", "Ga", "As", "Ga", "As", "As", "Ga", "Ga", "As", "Ga", "Ga", "As", "As", "Ga", "As", "Ga", "Ga", "As", "As", "Ga", "As", "Ga", "O", "O", "O", "O", "H", "O", "H", "H", "O", "O", "O", "O", "O", "H", "O", "O", "Hf", "O", "O", "O", "Hf", "O", "O", "O", "O", "O", "O", "O", "O", "O", "Hf", "Hf", "O", "Hf", "Hf", "O", "O", "O", "O", "O", "O", "O", "O", "Hf", "Hf", "O", "O", "O", "O", "O", "Hf", "O", "Hf", "O", "O", "Hf", "O", "Hf", "O", "O", "O", "O", "O", "Hf", "O", "Hf", "O", "O", "O", "O", "O", "Hf", "Hf", "Hf", "O", "Hf", "O", "Hf", "O", "O", "Hf", "O", "Hf", "O", "Hf", "Hf", "O", "Hf", "O", "O", "Hf", "O", "O", "Hf", "Hf", "Hf", "O", "O", "Hf", "O", "O", "Hf", "Hf", "Hf", "O", "Hf", "O", "O", "Hf", "O", "Hf", "Hf", "O", "O", "O", "O", "Hf", "Hf", "O", "Hf", "O"], "positions_angstrom": [[1.33, 4.04, 0.44], [2.83, 2.04, 0.44], [1.25, 0.1, 0.3], [2.66, 10.15, 0.57], [2.63, 6.03, 0.8], [1.29, 8.08, 0.72], [6.9, 4.37, 0.28], [8.21, 2.27, 0.11], [7.05, 0.11, 0.0], [8.7, 10.37, 0.48], [8.51, 6.16, 0.63], [7.34, 8.31, 0.65], [0.02, 0.23, 2.4], [4.3, 2.12, 2.42], [-0.08, 8.2, 2.7], [4.31, 10.24, 2.37], [4.32, 6.21, 2.5], [-0.03, 4.08, 2.46], [5.85, 0.19, 2.2], [9.81, 2.18, 2.19], [5.7, 8.24, 2.5], [9.96, 10.25, 2.55], [9.95, 6.14, 2.56], [5.66, 4.17, 2.41], [1.43, 0.21, 4.43], [1.47, 8.21, 4.55], [2.86, 6.19, 4.49], [2.92, 2.16, 4.45], [1.47, 4.15, 4.41], [2.87, 10.24, 4.4], [7.08, 0.17, 4.35], [7.11, 8.2, 4.5], [8.47, 6.15, 4.51], [8.52, 2.16, 4.3], [7.08, 4.15, 4.42], [8.5, 10.22, 4.51], [0.03, 4.18, 6.4], [4.28, 6.18, 6.49], [4.28, 2.17, 6.48], [0.02, 0.19, 6.45], [4.25, 10.21, 6.43], [0.02, 8.19, 6.53], [5.68, 4.17, 6.45], [9.94, 6.18, 6.47], [9.93, 2.18, 6.34], [5.69, 0.17, 6.37], [9.95, 10.2, 6.49], [5.67, 8.21, 6.48], [1.46, 4.19, 8.39], [2.85, 2.17, 8.48], [1.41, 0.18, 8.49], [2.84, 10.22, 8.45], [2.87, 6.19, 8.5], [1.45, 8.19, 8.51], [7.09, 4.18, 8.45], [8.52, 2.18, 8.36], [7.12, 0.16, 8.37], [8.55, 10.19, 8.5], [8.51, 6.19, 8.46], [7.1, 8.21, 8.47], [0.02, 0.19, 10.55], [4.24, 2.16, 10.49], [0.06, 8.15, 10.53], [4.2, 10.22, 10.47], [4.26, 6.21, 10.53], [0.07, 4.2, 10.37], [5.68, 0.17, 10.34], [9.98, 2.21, 10.34], [5.65, 8.24, 10.46], [10.0, 10.16, 10.51], [9.93, 6.18, 10.46], [5.63, 4.18, 10.45], [1.36, 0.21, 12.64], [1.46, 8.12, 12.57], [2.97, 6.15, 12.65], [2.91, 2.13, 12.59], [1.53, 4.17, 12.33], [2.74, 10.21, 12.5], [7.29, 0.16, 12.21], [7.03, 8.23, 12.46], [8.39, 6.22, 12.36], [8.5, 2.28, 12.25], [7.03, 4.2, 12.44], [8.57, 10.12, 12.5], [-0.01, 4.5, 14.15], [4.3, 6.19, 14.76], [4.35, 2.06, 14.56], [-0.21, 0.22, 14.63], [4.16, 10.24, 14.41], [-0.15, 8.2, 14.42], [5.69, 4.16, 14.53], [9.67, 6.25, 14.41], [10.02, 2.35, 14.2], [5.68, 0.08, 13.93], [9.8, 10.2, 14.68], [5.65, 8.25, 14.51], [1.15, 5.06, 15.44], [0.08, 0.74, 16.52], [0.4, 8.03, 16.32], [7.02, 4.14, 15.97], [8.97, 2.41, 15.29], [6.48, -0.33, 15.61], [6.61, 8.47, 15.73], [3.89, 2.61, 26.79], [3.41, 10.32, 26.31], [3.1, 6.77, 26.42], [8.81, 3.38, 25.79], [10.01, 10.43, 26.6], [9.74, 6.79, 26.57], [6.42, 8.85, 26.96], [2.15, 9.09, 19.87], [20.0, 7.9, 17.21], [-5.08, 0.25, 23.41], [-17.76, 5.24, 19.99], [0.9, 3.7, 22.12], [15.44, 16.3, 22.25], [-1.67, 12.93, 22.87], [4.0, 5.04, 24.79], [12.42, 14.5, 18.21], [7.15, 3.23, 19.67], [-15.42, -0.22, 19.49], [8.97, 10.67, 17.82], [5.93, 2.32, 22.72], [16.62, 8.84, 21.88], [3.53, 8.85, 23.95], [7.74, 8.27, 23.34], [11.3, 11.67, 25.4], [-2.01, -0.31, 19.6], [8.94, 1.26, 20.98], [3.49, 0.6, 21.25], [-0.95, 2.34, 17.65], [5.92, 3.54, 25.02], [15.67, 2.16, 20.05], [-0.52, 0.95, 19.13], [5.86, 1.21, 17.47], [8.72, 5.96, 18.74], [5.37, -1.49, 17.77], [5.54, 22.63, 24.31], [14.07, 10.78, 17.48], [9.19, 9.58, 22.74], [2.27, 5.17, 21.57], [9.98, -5.96, 23.62], [0.24, 5.56, 18.06], [10.03, 11.15, 23.8], [16.43, 27.84, 17.87], [7.81, 17.35, 24.48], [8.17, 6.27, 22.58], [3.29, 7.08, 21.45], [7.59, 15.21, 24.01], [16.61, 7.76, 19.23], [17.87, 6.31, 17.44], [10.73, 8.58, 26.08], [4.59, 0.95, 24.49], [4.37, -0.07, 16.62], [12.29, 9.87, 25.34], [11.39, 10.44, 18.68], [12.0, 6.39, 21.05], [5.87, 6.52, 23.18], [-8.1, 19.53, 17.64], [3.21, 15.06, 18.39], [5.69, 7.63, 25.56], [12.9, 6.27, 16.83], [28.09, 12.11, 21.62], [14.23, 25.92, 22.6], [13.11, 5.9, 23.38], [7.67, 9.28, 19.88], [1.72, 0.41, 24.67], [3.12, 9.17, 21.74], [12.63, 12.22, 18.06], [5.81, 5.69, 25.19], [31.2, 13.34, 17.7], [7.23, 11.62, 17.39], [9.06, 3.83, 17.31], [10.55, 5.95, 19.65], [3.08, 13.24, 17.47], [-1.08, 8.61, 24.18], [13.88, -3.48, 25.67], [4.21, 22.39, 20.22], [-3.01, 5.62, 16.74], [-0.62, 1.45, 24.61], [-2.56, -8.62, 20.93], [6.92, 2.88, 17.63], [14.23, 4.93, 17.71], [4.22, 3.04, 23.97], [13.58, -8.26, 20.05], [-14.76, 13.17, 24.04], [-1.52, 17.12, 25.38], [13.27, 0.7, 19.99], [3.05, 11.07, 22.56], [0.72, 14.45, 20.44], [3.7, 9.32, 18.48], [0.2, 7.25, 23.06], [-11.17, 13.32, 22.09], [0.88, 7.28, 25.17], [16.59, 6.82, 21.26], [7.25, 6.83, 20.83], [9.31, 15.02, 22.86], [5.8, 20.68, 23.91], [15.97, -6.07, 18.01], [3.42, -0.65, 24.56], [10.42, 15.5, 19.68], [7.42, 7.58, 18.93], [-4.12, 28.38, 22.12], [18.86, 10.85, 22.34], [0.95, 14.44, 23.75], [-0.71, 7.96, 19.06], [5.53, 15.49, 20.97], [10.23, 9.08, 17.33], [2.42, 15.25, 24.84], [10.12, -1.41, 21.08], [1.14, 8.93, 22.23], [9.4, -6.73, 21.23], [11.5, 9.18, 20.37], [13.36, 5.26, 25.29], [11.52, 16.26, 24.9], [6.28, -1.53, 20.65], [21.39, 20.08, 21.68]]}, "run_times": ["r²SCAN relaxation (217 atoms): 143 s on 16 vCPUs (AMD EPYC).", "r²SCAN single point with a search for lower states in the DFT code (217 atoms): 282 s on 32 vCPUs (Intel Xeon).", "HSE06 relaxation (217 atoms): 416 s on 32 vCPUs (AMD EPYC).", "HSE06 single point with a search for lower states in the DFT code (217 atoms): 73 s on one H100.", "HISS single point with a search for lower states in the DFT code (217 atoms): 97 s on one H200.", "TASK single point with a search for lower states in the DFT code (217 atoms): 24 s on one H200."]}